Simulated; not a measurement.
{"formula": "Fr2PbO3", "space_group": "Cmcm", "property": "electric field gradients and quadrupole couplings", "method": {"name": "r²SCAN", "program": "dft", "known_error": "In our tests on 74 crystals, 83 quadrupole couplings of various elements lay typically 10% from the measured ones, and within 25% four times in five, though small ones can be far off."}, "notes": ["The gradients are for atoms at rest. Vzz is the tensor's principal value of largest size. A coupling is the size of eQVzz/h, for the isotope's tabulated quadrupole moment Q (Stone, IAEA, INDC(NDS)-0833, 2021). A site's number counts its element's sites in the structure's order.", "Spin–orbit coupling is left out, which can move the gradients at and beside Pb. In our tests it moved some heavy elements' by next to nothing, and Bi's in Bi₂Se₃ by over half.", "We haven't compared a gradient at Fr and Pb with measurement, so the known error doesn't cover it.", "The remaining notes are on the crystal's structure and ground state.", "Nearly all the compounds of Fr from which the hull is built are copies of like elements' compounds, so a missing competing phase is likelier than usual.", "The gap in r²SCAN is typically 20 to 30% too narrow, by our tests."], "structure": {"cell": {"a": 11.652, "b": 7.987, "c": 6.129}, "sites": [["Fr", "8g", 0.1632, 0.148, 0.25], ["Pb", "4c", 0, 0.5873, 0.25], ["O", "4c", 0, 0.8433, 0.25], ["O", "8e", 0.3789, 0, 0]], "relaxed_in": "r²SCAN", "starting_structure": "a guess, made by putting other elements into another crystal's structure, with its cell estimated from like compounds, by learned potentials and a fit to DFT's volumes"}, "values": {"sites": {"Fr": {"Vzz_1e21_V_per_m2": -13.4, "asymmetry": 0.19}, "Pb": {"Vzz_1e21_V_per_m2": -15.5, "asymmetry": 0.8}, "O1": {"Vzz_1e21_V_per_m2": 13.6, "asymmetry": 0.03, "Vzz_axis": "along b (towards a neighbouring Pb)", "isotope": "17O", "quadrupole_coupling_size_MHz": 8.44, "highest_NQR_line_MHz": 2.53}, "O2": {"Vzz_1e21_V_per_m2": -8.26, "asymmetry": 0.78, "Vzz_axis": "at 90° to its shortest bond (to Pb)", "isotope": "17O", "quadrupole_coupling_size_MHz": 5.11, "highest_NQR_line_MHz": 1.4}}}, "ground_state": {"method": "r²SCAN", "program": "dft", "energy_above_hull_meV_per_atom": 0, "magnetic_order": "none"}, "notes_on_the_results": {"notes": ["By Löwdin's projections, O1's p orbital along the axis of Vzz holds 1.45 electrons, and the two across it 1.84 each on average; O2's p orbital along the axis of Vzz holds 1.86 electrons, and the two across it 1.61 each on average. These counts move charge from anions to cations, so they compare only between sites with like neighbours, and to about 0.03 electron. In our tests such counts followed large changes of a gradient, but not always those of about 10%."]}, "run_times": {"this_property": ["r²SCAN single point with electric field gradients (12 atoms, 144 k-points): 28 s on 4 vCPUs (Intel Xeon).", "r²SCAN single point (12 atoms, 144 k-points): 50 s on 4 vCPUs (Intel Xeon).", "Together these used 5.2 vCPU-minutes."]}}